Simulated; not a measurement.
{"formula": "NaPu5Cl12", "space_group": "C2/m", "property": "magnetic ordering temperature, exchange couplings and magnons", "method": {"name": "r²SCAN linear response, with a classical Monte Carlo", "program": "The DFT code and UppASD 6.0.2", "known_error": "Our tests had too few crystals with such spins to give its error, but a weak ferromagnet's temperature can be over ten times too high."}, "notes": ["These values belong to the calculated collinear order, which may well not be the real one, and another order would have others.", "The spins are turned slightly, with all the electrons free to relax, and the energy is mapped on E = −Σ J e·e over pairs of unit vectors, so a positive J favours parallel spins.", "The response is on a k-mesh of 192 points, with 192 empty bands and a smearing of 0.1 eV.", "The Curie–Weiss temperature is much rougher than an ordering temperature, and can have the wrong sign where couplings compete.", "An element's sites are numbered as they come in the structure.", "The remaining notes are on the crystal's structure and ground state.", "A partly filled 5f shell has several states in r²SCAN, and a calculation can end in one that is up to 0.1 eV per atom above the lowest, with another gap and another ranking of the magnetic orders. In our tests, r²SCAN's volumes for metals with moments on plutonium ran from 6% too small to 10% too large. In our tests, r²SCAN put plutonium's dihalides, Pu₂Cl₅ and Pu₂Br₅ 50 to 150 meV per atom below mixtures of the metal and the trihalide. That is doubtful, since a study of the phase diagram of Pu and PuCl₃ found no lower chloride (Los Alamos report LADC-5728).", "The ground state's moments on plutonium are the spins alone, without the orbital moments that spin–orbit coupling brings. The real moments on plutonium, and their order, may be quite different, and in many such metals they vanish.", "DFT can miss strong correlation in the 5f bands of plutonium, so the real states at the Fermi level may be quite different.", "Without a U, r²SCAN+rVV10 can turn an insulating oxide or halide with moments into a metal.", "r²SCAN+rVV10 can give a metal moments that are too large, or that the real one lacks, and can choose the wrong order."], "caution": "Some of these results are doubtful; see the notes after them.", "values": {"curie_temperature_K": null}, "structure": {"cell": {"a": 8.082, "b": 13.917, "c": 8.774, "beta": 108.01}, "sites": [["Na", "2a", 0, 0, 0], ["Pu", "2d", 0, 0.5, 0.5], ["Pu", "4g", 0, 0.3331, 0], ["Pu", "4h", 0, 0.1672, 0.5], ["Cl", "4i", 0.2085, 0, 0.6249], ["Cl", "4i", 0.3796, 0, 0.1354], ["Cl", "8j", 0.2089, 0.3335, 0.6256], ["Cl", "8j", 0.1216, 0.1667, 0.8647]], "relaxed_in": "r²SCAN+rVV10", "starting_structure": "a calculated one from the Alexandria database"}, "ground_state": {"method": "r²SCAN+rVV10", "program": "dft", "energy_above_hull_meV_per_atom": 75, "magnetic_order": "ferromagnetic"}, "notes_on_the_results": {"notes": ["Because of the f moments of Pu, none of the figures below is given as a value.", "An oxide or a halide without a gap is often a false metal, whose couplings can be far from the real crystal's.", "In this calculation it is a metal. Its spins are Pu1 5.75, Pu2 5.87 and Pu3 5.76 μB, with what they induce around them. Spin–orbit coupling is left out, and the functional describes the f moments of Pu badly, so what follows may be far from the truth.", "The chief couplings in meV, each with the first atom's number of such neighbours: Pu1–Pu3 +5.81 (2 at 4.63 Å), +4.02 (4 at 4.66 Å); Pu2–Pu2 +3.87 (3 at 4.65 Å); Pu3–Pu3 +5.24 (1 at 4.65 Å), +3.76 (2 at 4.65 Å); Pu2–Pu3 +2.71 (4 at 4.96 Å); Pu1–Pu2 +2.97 (4 at 4.96 Å).", "All of one atom's couplings add up to: Pu1 +42.5, Pu2 +32.5, Pu3 +40.4 meV. The model fades them out between 7 and 14 Å, and each sum is of the faded ones, though the chief couplings are given whole.", "In the model this order is stable against every small turn, so no spiral, canting or other order lies lower.", "In a classical Monte Carlo (UppASD) it orders at 114 K, against 148 K in mean field. The Curie–Weiss temperature is +145 K.", "Magnons, by UppASD's linear spin-wave theory without anisotropy: their band is 20 meV wide, and the stiffness D of ħω = Dq² is 55 meV Å², the geometric mean of three principal values that run from 50 to 62. That is an exchange stiffness A of 1.4 pJ/m. The higher magnons would be broadened by the electrons' spin flips.", "The remaining notes are on the crystal's structure and ground state.", "The crystal's relaxation moved far from the starting structure.", "The crystal's strongest bonds, judged by their lengths, formed layers before its relaxation, and now form a three-dimensional network."]}, "run_times": {"this_property": ["r²SCAN single point (18 atoms, 32 k-points, spin-polarised, light settings): 51 s on 16 vCPUs (Intel Xeon).", "r²SCAN single point with exchange couplings (18 atoms, 192 k-points, spin-polarised): 63 min on 32 vCPUs (Intel Xeon).", "UppASD, classical Heisenberg Monte Carlo temperature scan with the model's ground state and spin waves (5 spins and 305 couplings per cell, supercells of some thousands of spins): 20 s on 16 vCPUs (AMD EPYC).", "Together these used 34 vCPU-hours."]}}